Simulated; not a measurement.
{"formula": "Ag2MnAsS4", "space_group": "I-4", "property": "relaxed structure and formation energy", "method": {"name": "r²SCAN", "program": "dft", "known_error": "On magnetic metals in our tests, it missed measured formation enthalpies by 0.08 eV per atom and volumes by 2% on average. Its competing phases and elements may have used any of our builds. Put on one zero, their energies agreed within 0.13 meV per atom in nine of ten, but about one magnetic run in fifty ended in another state."}, "notes": ["A learned potential took the relaxation's first steps, and DFT finished it. No distortion of lower symmetry was looked for, except any that an order of spins or orbitals brings, so the crystal may be unstable against one.", "The hull is built from a list of measured and predicted phases of these elements, in the same method. Most of those were relaxed by a learned potential and then loosely by DFT, which in a few left the potential's cell as it was.", "In our tests the cohesive energies of 22 transition metals missed by 0.4 eV per atom on average, and a compound carries its elements' errors in proportion.", "A label such as Ag1 counts that element's sites, in the structure's order.", "Our list of phases has no other structure of this formula, so none was compared.", "r²SCAN can give a metal moments that are too large, or that the real one lacks, and can choose the wrong order."], "caution": "Some of these results are doubtful; see the notes after them.", "values": {"formation_energy_eV_per_atom": -0.316, "energy_above_hull_meV_per_atom": 89, "cohesive_energy_eV_per_atom": 3.27, "band_gap_eV": 0.0, "states_at_fermi_level_per_eV_per_atom": 0.019, "unenhanced_sommerfeld_coefficient_mJ_per_K2_per_mol_of_atoms": 0.05, "density_g_per_cm3": 4.35, "volume_Å3_per_atom": 22.59, "magnetic_order": "ferromagnetic", "kind_of_order_is_decided_in_this_method": true, "net_moment_μB_per_formula_unit": 4.0, "dimensions_of_bonding": 3, "is_polar": false, "nearest_neighbours_Å": {"As–S": 2.35, "Mn–S": 2.36, "Ag–S": 2.54}, "neighbours": {"Ag1": "4 S at 2.54 Å [AgS₄ tetrahedron, angles 107 to 115°]", "Ag2": "4 S at 2.56 Å [AgS₄ tetrahedron, angles 106 to 116°]", "Mn": "4 S at 2.36 Å [MnS₄ tetrahedron]", "As": "4 S at 2.35 Å [AsS₄ tetrahedron]", "S": "1 As at 2.35 Å, 1 Mn at 2.36 Å and 2 Ag at 2.54 and 2.56 Å"}, "shortest_distances_of_other_pairs_Å": {"Ag–Ag": 3.96, "Ag–Mn": 3.96}, "lowest_mixture_of_other_formulas": [{"formula": "Ag3AsS3", "space_group": "C2/c", "share_of_atoms": 0.438, "formation_energy_eV_per_atom": -0.17, "structure_is_from": "the Materials Project"}, {"formula": "AgAsS2", "space_group": "R-3", "share_of_atoms": 0.25, "formation_energy_eV_per_atom": -0.177, "structure_is_from": "the Materials Project"}, {"formula": "MnS2", "space_group": "P-3m1", "share_of_atoms": 0.188, "formation_energy_eV_per_atom": -0.782, "structure_is_by_analogy": true}, {"formula": "MnS", "space_group": "F-43m", "share_of_atoms": 0.125, "formation_energy_eV_per_atom": -1.12, "structure_is_from": "the Materials Project"}], "energy_above_that_mixture_meV_per_atom": 89}, "structure": {"cell": {"a": 5.769, "c": 10.862}, "sites": [["Ag", "2a", 0, 0, 0], ["Ag", "2c", 0, 0.5, 0.25], ["Mn", "2b", 0, 0, 0.5], ["As", "2d", 0, 0.5, 0.75], ["S", "8g", 0.2209, 0.2527, 0.625]], "relaxed_in": "r²SCAN", "before_relaxation": {"source": "a calculated one from the Alexandria database", "space_group": "I-4", "cell": {"a": 5.763, "c": 11}, "sites": [["Ag", "2a", 0, 0, 0], ["Ag", "2c", 0, 0.5, 0.25], ["Mn", "2b", 0, 0, 0.5], ["As", "2d", 0, 0.5, 0.75], ["S", "8g", 0.2189, 0.2465, 0.6225]]}}, "notes_on_the_results": {"notes": ["The states at the Fermi level are averaged over about 0.1 eV. The mesh of k-points doesn't resolve so few, so they and the Sommerfeld coefficient are only rough.", "Through its 4 S, each Ag shares corners with 4 Ag (Ag–S–Ag 102°), 4 Mn and 4 As. Through its 4 S, Mn shares corners with 8 Ag and 4 As. Through its 4 S, As shares corners with 8 Ag and 4 Mn.", "The formation energy is relative to fcc Ag, antiferromagnetic δ-Mn (lower in r²SCAN than its usual form), black As (not its usual form) and orthorhombic S₈.", "The MnS in the mixture lies 45 meV per atom below its usual form, which is in space group Fm-3m (COD 9008675).", "The Mn ions lie on a symmetry axis and, by a rough count from the net moment, may have their d level partly filled, and no run started from a Jahn–Teller distortion that alternates from ion to ion. So r²SCAN could have missed a gap that needs such a distortion, or an order of the orbitals or charges.", "It has no gap, as the valence and conduction bands overlap, by at least 0.13 eV.", "Its bands, in r²SCAN, touch or overlap only slightly, and that functional can close a real gap."]}, "run_times": {"relaxation_and_ground_state": ["The learned potential PET-OMat, first guess at the structure, which DFT may not use (8 atoms): 8 s on 4 vCPUs (AMD EPYC).", "r²SCAN single point, 3 runs (8 atoms, spin-polarised): from 11 s (4×4×4 k-mesh) to 41 s (256 k-points, light settings) on 4 vCPUs (Intel Xeon), summing to 68 s.", "r²SCAN single point, 10 runs (spin-polarised): from 16 s (8 atoms, 8×8×8 k-mesh, light settings) to 5.5 min (32 atoms, 128 k-points, light settings) on 16 vCPUs (Intel Xeon), summing to 15 min.", "r²SCAN relaxation, 5 runs (spin-polarised): from 67 s (16 atoms, 60 k-points, 10 steps) to 3.6 min (32 atoms, 30 k-points, 9 steps) on 16 vCPUs (Intel Xeon), summing to 8.9 min.", "r²SCAN single point with band energies, 4 runs (8 atoms, 1,024 k-points, spin-polarised): from 21 s (bands at 16 k-points) to 58 s (bands at 642 k-points) on 16 vCPUs (Intel Xeon), summing to 2.2 min.", "Together these used 6.9 vCPU-hours."]}}